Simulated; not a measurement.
{"material": "amorphous SiO₂/largely crystalline HfO₂ with an oxide layer of 75% Eu and 25% Pr", "family": "dipole layers between amorphous silica and largely crystalline hafnia", "design": {"dopant": "Eu", "codopant": "Pr", "share": 25}, "added_cations_1e14_per_cm2": {"Eu": 5.44, "Pr": 1.81}, "method": "Learned potentials made this structure. NEP89 quenched the two films, and PET-MAD relaxed them, and then, with every mass set to 25 u, melted the middle of the stack at 5000 K, held it at 3200 K for 4.5 ps, cooled it to 1400 K in 9 ps and then to 100 K, and relaxed it. r²SCAN in VASP at 420 eV (PAW, Γ point, dipole correction) then relaxed it for up to 12 steps, towards 0.12 eV/Å. Atoms tagged 0 stayed where the potentials put them, and those tagged 2 moved as one body. A threshold shift is the vacuum step of a blank, which is the same stack with a layer of HfO₂, less this stack's. The learned potential is poor for open 4f shells, so it melted Y in place of Eu, and only the DFT relaxation tells the two apart. There Eu is trivalent, with its 4f electrons held in the core, so their levels are left out of the gap. The learned potential is poor for open 4f shells, so it melted La in place of Pr, and only the DFT relaxation tells the two apart. There Pr is trivalent, with its 4f electrons held in the core, so their levels are left out of the gap. Our DFT code has no PAW file of Eu, Gd or Yb with 4f in the core, so VASP calculated these cells. The undoped ones are our DFT code's.", "check_against_measurements": "This method missed its check: for six elements, differences between mean shifts were 0.32 V off, where 0.25 was allowed and predicting no change gives 0.44. That supports a large change's direction, and not its size. The other quantities are unchecked. No measured shift was compared for Eu. No measured shift was compared for Pr.", "limits": "There is no silicon channel, gate metal or fixed charge, and the layer was put at the interface by hand. The potentials have no explicit long-range electrostatics. PET-MAD's energies favour large dipoles more than r²SCAN's do, so it probably exaggerates differences between layers. The slab's free faces can set its gap. The melt's height is fixed by an assumed volume for each oxide, which the added thickness mostly repeats.", "note": "This is one small glass. Its step scatters from glass to glass by 0.6 to 1.2 V, depending on the layer, so only the mean of many is a prediction. A state's shares are of its weight inside VASP's PAW spheres, and another division would give other shares.", "caution": "Some of these results are doubtful; see the notes after them.", "zero_of_the_shifts": "The blank only adds HfO₂ to HfO₂, which should shift nothing, yet its vacuum step lies 0.26 ± 0.05 V from that of the stack with no layer, for an unknown cause. So the zero of these shifts is unsure by about that much, and those from the blank were mostly more negative than the measured ones.", "threshold_shift_of_all_cells_V": {"mean": -0.383, "standard_error": 0.066, "cells": 128, "mean_from_the_stack_with_no_layer": -0.118}, "r2SCAN": {"vacuum_step_hafnia_less_silica_eV": 0.058, "slab_gap_eV": 2.72, "highest_filled_state_shares": {"O": 0.86, "Si": 0.0, "Hf": 0.09, "Eu": 0.05, "Pr": 0.0}, "lowest_empty_state_shares": {"O": 0.63, "Si": 0.36, "Hf": 0.0, "Eu": 0.02, "Pr": 0.0}, "threshold_shift_V": -1.149, "largest_force_left_eV_per_angstrom": 0.045, "dopants": {"Eu": {"effective_coordination_number": 5.48, "oxygen_bond_angstrom": 2.289, "share_of_its_oxygens_on_Si": 0.35, "share_of_its_oxygens_on_Hf": 0.62}, "Pr": {"effective_coordination_number": 5.01, "oxygen_bond_angstrom": 2.38, "share_of_its_oxygens_on_Si": 0.4, "share_of_its_oxygens_on_Hf": 0.6}}, "Si_O_Si_bridges": 42, "oxygens_on_one_Si": 11, "O_O_bonds": 0}, "structure_from_the_learned_potentials": {"cell_angstrom": [10.5, 10.5, 29.0], "elements": "O O O Si O O Si Si O O O O O O Si O O Si Si O O O Si O O Si Si Si Si O O O Si Si O O O O O O O O O Si O Si O O O O O O Si Si Si O Si O Si O Si O O Si O Si Si O O O O O O O Hf Hf O O O Hf O O O Hf O Hf Hf O O O O Hf O Hf O O Hf O Hf O Hf O O Hf O Hf O O O O O O Hf O O O O Hf Hf Hf O O O O O Hf O Hf O O O Hf Hf Hf O O Hf O Hf O O O O O Eu O O O Pr O O O Eu Eu O O Eu O Eu O O Pr Eu O", "tags": "01010100010011000111100111110000001010000111001100110011100000001111001121211112211112222111111121111222212212222111221122211112121121122122112111111111111111111111", "positions_angstrom": [[1.491, 1.993, 8.627], [0.666, 6.886, 14.136], [9.067, 2.102, 5.121], [3.485, 5.474, 13.165], [9.126, 8.83, 7.279], [4.074, 4.305, 12.184], [10.117, 4.784, 8.003], [3.852, 3.66, 6.29], [1.049, 8.034, 7.346], [5.404, 8.42, 9.787], [8.272, 7.332, 5.279], [5.706, 0.946, 7.848], [7.322, 1.954, 9.751], [0.185, 10.204, 8.743], [5.2, 6.271, 6.905], [8.322, 10.027, 5.084], [3.523, 3.583, 7.85], [0.537, 0.995, 9.626], [10.337, 7.533, 12.923], [9.858, 2.024, 10.038], [7.797, 7.159, 9.913], [2.605, 4.09, 5.378], [10.39, 8.672, 8.282], [1.476, 0.635, 10.827], [6.702, 4.278, 13.988], [8.484, 1.904, 10.94], [6.954, 8.587, 10.237], [6.997, 2.93, 13.133], [1.323, 4.971, 5.752], [8.034, 4.657, 5.475], [4.728, 7.453, 5.899], [4.507, 6.543, 8.352], [7.152, 0.854, 8.599], [3.943, 8.838, 6.195], [2.894, 8.046, 10.177], [4.949, 4.838, 6.2], [9.828, 5.134, 9.585], [9.481, 3.463, 7.299], [6.614, 1.457, 5.402], [8.233, 0.871, 7.38], [0.058, 4.29, 5.013], [7.387, 9.893, 9.337], [3.053, 1.87, 12.848], [4.062, 7.975, 9.048], [1.112, 4.947, 7.381], [1.286, 8.006, 5.733], [8.61, 0.61, 11.845], [3.69, 2.543, 10.324], [4.82, 10.1, 5.768], [6.773, 6.34, 7.166], [7.493, 1.86, 14.256], [10.263, 7.738, 9.57], [9.26, 3.594, 5.682], [5.319, 1.043, 6.258], [2.89, 2.664, 8.983], [0.891, 8.417, 11.997], [4.126, 2.706, 11.995], [9.29, 6.03, 7.364], [9.034, 8.709, 5.654], [0.013, 8.662, 5.005], [8.076, 6.075, 6.282], [2.578, 8.879, 5.345], [1.52, 6.485, 5.256], [8.101, 0.973, 5.758], [7.032, 8.706, 11.825], [2.522, 8.007, 11.781], [9.308, 6.605, 10.213], [9.538, 6.553, 11.845], [3.565, 8.89, 7.774], [4.25, 2.17, 5.862], [3.144, 9.096, 12.792], [8.088, 3.172, 11.919], [6.894, 5.332, 23.289], [0.766, 8.741, 17.35], [4.181, 5.569, 23.388], [4.831, 8.582, 19.633], [3.216, 9.104, 18.416], [8.505, 3.631, 16.426], [8.424, 0.996, 18.161], [4.298, 1.667, 23.428], [8.205, 0.218, 23.43], [2.863, 0.594, 16.148], [7.607, 6.96, 15.724], [9.735, 4.664, 17.626], [4.53, 2.887, 15.568], [6.963, 7.26, 22.602], [1.399, 3.525, 21.819], [5.26, 7.282, 23.821], [10.479, 3.45, 23.408], [8.562, 5.876, 18.58], [6.172, 10.174, 19.577], [4.457, 1.744, 17.209], [2.905, 1.587, 18.603], [1.994, 7.34, 18.404], [8.391, 1.248, 21.011], [0.839, 10.478, 19.796], [9.556, 9.04, 23.224], [3.583, 6.782, 19.509], [4.851, 5.121, 19.344], [2.742, 6.984, 16.433], [9.846, 1.383, 19.44], [8.022, 8.018, 23.995], [8.308, 6.142, 21.457], [9.172, 5.069, 22.982], [5.689, 1.916, 21.995], [7.051, 10.177, 17.696], [2.712, 2.076, 22.346], [4.892, 5.356, 21.574], [6.346, 3.958, 19.934], [2.327, 4.982, 22.825], [2.976, 10.458, 23.588], [8.481, 8.973, 21.513], [6.383, 3.838, 21.84], [6.101, 6.883, 19.574], [3.404, 9.433, 21.211], [2.556, 4.056, 20.252], [10.255, 6.729, 23.468], [4.171, 8.896, 23.058], [6.975, 6.887, 17.62], [1.766, 10.479, 17.879], [4.629, 3.617, 23.903], [5.489, 10.477, 23.548], [8.017, 3.256, 22.887], [0.83, 7.302, 20.072], [10.401, 3.311, 19.077], [1.462, 5.705, 15.683], [3.872, 3.91, 17.987], [9.383, 1.761, 22.765], [5.447, 0.14, 16.568], [0.204, 0.312, 23.375], [6.307, 2.375, 17.46], [6.417, 3.739, 16.085], [6.825, 0.076, 21.922], [2.008, 3.472, 18.479], [10.1, 6.099, 16.283], [2.875, 7.31, 23.284], [1.685, 0.18, 21.855], [0.532, 1.289, 14.383], [1.291, 6.787, 22.076], [5.796, 8.731, 21.655], [0.364, 1.83, 21.317], [0.102, 5.112, 21.48], [0.833, 8.756, 22.191], [5.629, 8.379, 17.581], [9.357, 1.596, 15.875], [5.656, 2.285, 12.342], [2.455, 4.692, 14.168], [4.571, 6.348, 13.939], [6.793, 6.827, 13.522], [8.302, 8.503, 18.058], [0.333, 1.296, 17.502], [6.029, 8.821, 14.316], [9.172, 7.513, 19.948], [2.335, 2.495, 14.904], [5.898, 5.222, 17.322], [8.347, 10.151, 15.786], [9.488, 8.226, 15.983], [2.656, 6.446, 12.156], [1.483, 0.122, 12.803], [1.288, 5.439, 18.035], [1.141, 3.696, 16.337], [4.229, 8.844, 15.563], [7.586, 10.146, 13.537], [9.257, 8.51, 13.658]]}, "structure_after_r2SCAN": {"cell_angstrom": [10.5, 10.5, 29.0], "elements": "O O O Si O O Si Si O O O O O O Si O O Si Si O O O Si O O Si Si Si Si O O O Si Si O O O O O O O O O Si O Si O O O O O O Si Si Si O Si O Si O Si O O Si O Si Si O O O O O O O Hf Hf O O O Hf O O O Hf O Hf Hf O O O O Hf O Hf O O Hf O Hf O Hf O O Hf O Hf O O O O O O Hf O O O O Hf Hf Hf O O O O O Hf O Hf O O O Hf Hf Hf O O Hf O Hf O O O O O Eu O O O Pr O O O Eu Eu O O Eu O Eu O O Pr Eu O", "tags": "01010100010011000111100111110000001010000111001100110011100000001111001121211112211112222111111121111222212212222111221122211112121121122122112111111111111111111111", "positions_angstrom": [[1.491, 1.993, 8.627], [0.676, 6.813, 14.0], [9.067, 2.102, 5.121], [3.487, 5.354, 13.034], [9.126, 8.83, 7.279], [4.074, 4.169, 12.08], [10.117, 4.784, 8.003], [3.852, 3.66, 6.29], [1.049, 8.034, 7.346], [5.428, 8.448, 9.727], [8.272, 7.332, 5.279], [5.706, 0.946, 7.848], [7.328, 1.98, 9.712], [0.177, 10.21, 8.703], [5.2, 6.271, 6.905], [8.322, 10.027, 5.084], [3.523, 3.583, 7.85], [0.528, 0.996, 9.595], [10.339, 7.49, 12.818], [9.868, 2.058, 9.971], [7.784, 7.127, 9.79], [2.605, 4.09, 5.378], [10.39, 8.672, 8.282], [1.47, 0.598, 10.775], [6.652, 4.289, 13.833], [8.507, 1.92, 10.882], [6.979, 8.559, 10.169], [6.988, 2.928, 13.028], [1.323, 4.971, 5.752], [8.034, 4.657, 5.475], [4.728, 7.453, 5.899], [4.507, 6.543, 8.352], [7.152, 0.854, 8.599], [3.943, 8.838, 6.195], [2.929, 8.027, 10.158], [4.949, 4.838, 6.2], [9.825, 5.117, 9.577], [9.481, 3.463, 7.299], [6.614, 1.457, 5.402], [8.233, 0.871, 7.38], [0.058, 4.29, 5.013], [7.41, 9.895, 9.317], [3.09, 1.718, 12.747], [4.077, 7.976, 9.035], [1.112, 4.947, 7.381], [1.286, 8.006, 5.733], [8.64, 0.604, 11.746], [3.765, 2.408, 10.249], [4.82, 10.1, 5.768], [6.773, 6.34, 7.166], [7.458, 1.896, 14.189], [10.244, 7.722, 9.548], [9.26, 3.594, 5.682], [5.319, 1.043, 6.258], [2.912, 2.62, 8.962], [0.908, 8.279, 11.844], [4.155, 2.572, 11.91], [9.29, 6.03, 7.364], [9.034, 8.709, 5.654], [0.013, 8.662, 5.005], [8.076, 6.075, 6.282], [2.578, 8.879, 5.345], [1.52, 6.485, 5.256], [8.101, 0.973, 5.758], [7.093, 8.615, 11.75], [2.533, 7.866, 11.74], [9.278, 6.583, 10.164], [9.455, 6.524, 11.8], [3.565, 8.89, 7.774], [4.25, 2.17, 5.862], [3.118, 8.895, 12.831], [8.113, 3.186, 11.854], [6.924, 5.231, 23.097], [0.81, 8.637, 17.271], [4.212, 5.468, 23.197], [4.889, 8.489, 19.466], [3.28, 9.03, 18.238], [8.467, 3.653, 16.271], [8.432, 0.925, 18.033], [4.329, 1.566, 23.237], [8.236, 0.117, 23.239], [2.877, 0.422, 15.964], [7.63, 6.896, 15.552], [9.753, 4.592, 17.45], [4.564, 2.795, 15.397], [6.994, 7.159, 22.411], [1.43, 3.424, 21.628], [5.291, 7.181, 23.63], [10.51, 3.349, 23.216], [8.592, 5.816, 18.376], [6.195, 10.095, 19.415], [4.501, 1.67, 17.031], [2.912, 1.542, 18.362], [2.093, 7.254, 18.234], [8.436, 1.136, 20.831], [0.889, 10.386, 19.633], [9.587, 8.939, 23.032], [3.678, 6.699, 19.299], [4.928, 5.051, 19.158], [2.758, 6.938, 16.238], [9.893, 1.304, 19.273], [8.053, 7.917, 23.804], [8.34, 6.041, 21.266], [9.203, 4.968, 22.791], [5.72, 1.815, 21.804], [7.071, 10.098, 17.542], [2.743, 1.975, 22.155], [4.923, 5.255, 21.382], [6.381, 3.86, 19.745], [2.358, 4.881, 22.634], [3.007, 10.358, 23.396], [8.512, 8.872, 21.322], [6.414, 3.737, 21.649], [6.176, 6.804, 19.402], [3.435, 9.338, 21.022], [2.551, 3.978, 20.066], [10.286, 6.628, 23.277], [4.202, 8.795, 22.866], [7.01, 6.821, 17.457], [1.808, 10.381, 17.743], [4.66, 3.516, 23.712], [5.52, 10.376, 23.357], [8.047, 3.155, 22.695], [0.975, 7.171, 19.894], [10.426, 3.223, 18.862], [1.469, 5.635, 15.549], [3.903, 3.85, 17.812], [9.414, 1.66, 22.574], [5.467, 0.067, 16.427], [0.235, 0.211, 23.184], [6.326, 2.324, 17.281], [6.42, 3.699, 15.927], [6.856, -0.025, 21.731], [2.046, 3.434, 18.302], [10.119, 6.02, 16.12], [2.906, 7.209, 23.092], [1.716, 0.079, 21.663], [0.467, 1.202, 14.279], [1.322, 6.686, 21.885], [5.827, 8.63, 21.464], [0.394, 1.741, 21.124], [0.128, 5.013, 21.289], [0.864, 8.655, 22.0], [5.666, 8.304, 17.418], [9.326, 1.583, 15.795], [5.703, 2.19, 12.234], [2.451, 4.615, 14.054], [4.569, 6.259, 13.766], [6.761, 6.786, 13.418], [8.319, 8.44, 17.884], [0.363, 1.159, 17.363], [5.987, 8.752, 14.184], [9.281, 7.436, 19.768], [2.306, 2.392, 14.8], [5.917, 5.176, 17.159], [8.281, 10.103, 15.675], [9.541, 8.187, 15.858], [2.648, 6.283, 11.988], [1.422, -0.032, 12.766], [1.349, 5.378, 17.815], [1.036, 3.628, 16.179], [4.189, 8.798, 15.473], [7.525, 10.145, 13.476], [9.369, 8.583, 13.526]]}, "notes_on_the_results": {"known_limit": "Where our DFT code holds a lanthanide's 4f shell in the core, it uses pslibrary's PAW files with an added f projector. That projector was set by agreement with VASP, so a repeat in VASP isn't wholly independent. "}, "run_times": ["melt and quench of 2 cells with the learned potential PET-MAD, 64 runs (164 atoms): 2,054 to 5,279 s each on 4 vCPUs (AMD EPYC, Intel Xeon).", "r²SCAN relaxation in VASP, 128 runs (164 atoms): 1,186 to 5,922 s each on 16 vCPUs (AMD EPYC, Intel Xeon).", "HSE06 single point in VASP, 4 runs (164 atoms): 1,214 to 2,394 s each on 16 vCPUs (AMD EPYC)."]}